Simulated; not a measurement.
{"formula": "Pt5Ge2", "space_group": "C2/c", "property": "relaxed structure and formation energy", "method": {"name": "r²SCAN", "program": "our DFT code", "known_error": "On alloys and other crystals with few anions or none in our tests, it missed measured formation enthalpies by 0.05 eV per atom and volumes by 1.5% on average. Its competing phases and elements may have used one too. Put on one zero, their energies agreed within 0.13 meV per atom in nine of ten, but about one magnetic run in fifty ended in another state."}, "notes": ["The values with spin–orbit coupling rest on a further run, with no atom moved. All the others leave it out. In our tests on six compounds, our DFT code and VASP differed by 0.01 eV per atom on average in the coupling's effect on the formation energy.", "The hull is built from a list of measured and predicted phases of these elements, in the same method. Most of those were relaxed by a learned potential and then loosely by DFT, which in a few left the potential's cell as it was.", "In our tests the cohesive energies of 22 transition metals missed by 0.4 eV per atom on average, and a compound carries its elements' errors in proportion.", "The states at the Fermi level are averaged over about 0.1 eV.", "A label such as Pt1 counts that element's sites, in the structure's order.", "The formation energy is relative to fcc Pt and diamond Ge."], "values": {"formation_energy_eV_per_atom": -0.363, "energy_above_hull_meV_per_atom": 3, "cohesive_energy_eV_per_atom": 5.53, "band_gap_eV": 0.0, "states_at_fermi_level_per_eV_per_atom": 0.47, "unenhanced_sommerfeld_coefficient_mJ_per_K2_per_mol_of_atoms": 1.11, "density_g_per_cm3": 16.4, "volume_Å3_per_atom": 16.21, "magnetic_order": "none", "formation_energy_with_spin_orbit_eV_per_atom": -0.328, "band_gap_with_spin_orbit_eV": 0.0, "states_at_fermi_level_with_spin_orbit_per_eV_per_atom": 0.48, "dimensions_of_bonding": 3, "is_polar": false, "nearest_neighbours_Å": {"Pt–Ge": 2.46}, "neighbours": {"Pt1": "2 Ge at 2.49 Å and 8 Pt (4 at 2.74, 2 at 2.82 and 2 at 2.83 Å)", "Pt2": "3 Ge (1 at 2.46, 1 at 2.47 and 1 at 3.13 Å) and 7 Pt at 2.74 to 3.02 Å", "Pt3": "3 Ge (1 at 2.47, 1 at 2.51 and 1 at 2.57 Å) and 7 Pt at 2.74 to 3.02 Å", "Ge": "7 Pt (6 at 2.46 to 2.57 and 1 at 3.13 Å)"}, "shortest_distances_of_other_pairs_Å": {"Ge–Ge": 3.38}, "lowest_mixture_of_other_formulas": [{"formula": "Pt2Ge", "space_group": "I4/mmm", "share_of_atoms": 0.857, "formation_energy_eV_per_atom": -0.428, "structure_is_by_analogy": true}, {"formula": "Pt", "share_of_atoms": 0.143}], "energy_above_that_mixture_meV_per_atom": 3}, "structure": {"cell": {"a": 10.867, "b": 5.615, "c": 7.484, "beta": 96.33}, "sites": [["Pt", "4e", 0, 0.0927, 0.25], ["Pt", "8f", 0.1216, 0.2545, 0.9572], ["Pt", "8f", 0.1337, 0.2319, 0.5784], ["Ge", "8f", 0.1657, 0.401, 0.2681]], "relaxed_in": "r²SCAN", "before_relaxation": {"source": "a calculated one from the Open Quantum Materials Database", "space_group": "C2/c", "cell": {"a": 10.95, "b": 5.652, "c": 7.537, "beta": 95.76}, "sites": [["Pt", "4e", 0, 0.0951, 0.25], ["Pt", "8f", 0.1214, 0.2521, 0.9559], ["Pt", "8f", 0.1329, 0.233, 0.5774], ["Ge", "8f", 0.1678, 0.4001, 0.2669]]}}, "notes_on_the_results": {"notes": ["DFT reaches this structure both by itself and after a learned potential has taken the relaxation's first steps. No distortion of lower symmetry was looked for, except any that an order of spins or orbitals brings, so the crystal may be unstable against one.", "Learned potentials relaxed some other structures of this formula and put them higher, and DFT didn't calculate them. The nearest is in space group P6_3cm, and is estimated to lie about 80 meV per atom higher.", "The relaxed crystal is itself among the listed phases, one from OQMD.", "No lower state came from starting with parallel or opposed spins."]}, "run_times": {"relaxation_and_ground_state": ["The learned potential PET-MAD, first guess at the structure, which DFT may not use (14 atoms): 12 s on 4 vCPUs (Intel Xeon).", "Our DFT code, r²SCAN single point, 2 runs (14 atoms): 3 s (48 k-points, spin-polarised) and 3 s (480 k-points) on one H100 GPU.", "Our DFT code, r²SCAN single point, 3 runs (spin-polarised): from 7 s (14 atoms, 48 k-points) to 32 s (28 atoms, 90 k-points, light settings) on 16 vCPUs (AMD EPYC), summing to 62 s.", "Our DFT code, r²SCAN single point, 8 runs (light settings): from 9 s (14 atoms, 160 k-points) to 7.6 min (28 atoms, 80 k-points, spin-polarised) on 4 vCPUs, summing to 13 min.", "Our DFT code, r²SCAN relaxation (14 atoms, 200 k-points, 7 steps): 5 s on one H100 GPU.", "Our DFT code, r²SCAN relaxation (14 atoms, 72 k-points, 5 steps): 20 s on 4 vCPUs (Intel Xeon 6975P-C).", "Our DFT code, r²SCAN single point with band energies (14 atoms, 240 k-points, bands at 282 k-points): 42 s on 16 vCPUs (Intel Xeon).", "Our DFT code, r²SCAN single point with density of states (14 atoms, 90 k-points, 720-point k-mesh for the density of states): 30 s on 4 vCPUs (Intel Xeon 6975P-C).", "Our DFT code, r²SCAN+SOC single point with density of states (14 atoms, 90 k-points, 720-point k-mesh for the density of states): 65 s on 16 vCPUs (AMD EPYC).", "Together these used 1.7 vCPU-hours and 11 s of an H100."]}}